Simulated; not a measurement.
{"subject": "Segregation of Cl in place of Cu to the (101)[010] symmetric tilt boundary of CuAl2 (θ phase)", "series": ["Guests in place of Cu at the (101)[010] symmetric tilt boundary of CuAl2 (θ phase), in which the guest changes", "Cl in place of Cu at the grain boundaries of CuAl2 (θ phase), in which the boundary changes"], "method": "Plane-wave PAW r²SCAN, at a cutoff of 450 eV, with no spin–orbit coupling, zero-point energy or entropy. The periodic cell has 168 sites and one guest for every 0.92 nm² of the boundary, 9.8 Å from its images. Its size is fixed, and its second boundary, whose atoms are held, is 13.3 Å away. The learned potential PET-MAD proposed forms at the boundary from 24 starts. r²SCAN relaxed 2 of those forms, mostly the likeliest to be lowest. The perfect crystal, in a cell of 96 sites, was searched likewise. Throughout, the perfect crystal included, the guest replaces one Cu atom. It may prefer another sort of site, which isn't compared here. A guest beside a vacancy wasn't tried, and a large one may lie lower there. Relaxations ran to 0.015 eV/Å, looser than the program's default, on 4 k-points with a Gaussian smearing of 0.25 eV. Each energy is a single point on 23 k-points, at a smearing of 0.15 eV, with a search for lower electronic states, extrapolated to no smearing. In those the program solves a few k-points and interpolates to the rest, which isn't its default, and the search's trials take a coarser mesh. The other cells' meshes are about as dense. The other methods are such single points on r²SCAN's lowest structures, scaled to their own volume of CuAl2: PBEsol (390 eV, lengths × 1.0011) and RPBE (390 eV, lengths × 1.0199). Neighbours are an element's atoms up to 1.25 times as far as its nearest. A Bader charge is left out where the program warned that the basins are ill-defined. A segregation energy is a form's energy less that of the guest's lowest form in the perfect crystal, so a negative one means that the boundary binds it. Whether the guest would dissolve or precipitate isn't tested.", "known_errors": "In our tests on 6 cases in conducting compounds, twice the area moved the lowest segregation energy by 0.03 eV on average (3% of the mean size, and at most 0.05 eV), and the change in the work of separation by 0.02 eV on average (2% of the mean size, and at most 0.03 eV). Harder searches on other potentials found a form over 0.05 eV lower, in the bulk or at the boundary, in 1 of 20 random cases, and on the faces in 1 of 20. The wider cells were of NiAl, RuAl and TiN, the searches were in those, ZrN and TaN, and neither had a silicide or an antisite.", "lab_check": "Too few measurements could be compared to pass or fail our segregation energies in conducting compounds. Against the only one, a loosely measured free energy in NiAl, r²SCAN bound the guest too strongly, by 438% of the measured size.", "clean_boundary": {"method": "r²SCAN", "crystal": "θ phase", "disorientation_deg": 77.37, "energy_J_m2": 0.232, "excess_volume_A": 0.16, "work_of_separation_J_m2": 2.21, "roomiest_hole_radius_A": 1.97, "roomiest_hole_radius_in_the_bulk_A": 1.85, "repeat_in_coincidence_cells": 1, "found_by": "A search of 2,770 trials on interatomic potentials, ranked by the learned PET-MAD, varied the grains' slide, the boundary's number of atoms and its repeat, at the crystal's composition. r²SCAN relaxed the lowest candidates, and this is the lowest of those that ended soundly, or the simplest that ties with it. Another form lies within 3% of its energy."}, "doubts": ["Some of these results are doubtful; see the notes after them."], "in_the_perfect_crystal": [{"form": "off its site, with one Cu site left empty 2.8 Å away", "r²SCAN": {"site_without_the_guest": {"neighbours": "2 Cu at a mean 2.40 Å and 8 Al at a mean 2.56 Å", "Voronoi_volume_A3": 12.1}, "guest_off_that_site_A": 2.82, "guest_to_neighbours_A": {"Al": [2.3, 2.3, 2.41, 2.42], "Cu": [3.12, 3.12, 3.26, 3.68, 3.69, 3.85, 3.86, 3.86, 3.86]}, "guest_Voronoi_volume_A3": 16.5, "largest_move_of_the_host_A": 0.69}}], "at_the_boundary": [{"form": "off its site, on the plane, with one Cu site left empty 3.0 Å away", "such_places_per_nm2": 4.34, "r²SCAN": {"site_without_the_guest": {"neighbours": "8 Al at a mean 2.57 Å and 2 Cu at a mean 2.49 Å", "Voronoi_volume_A3": 12.6}, "guest_off_that_site_A": 2.98, "guest_to_neighbours_A": {"Al": [2.22, 2.44, 2.45]}, "guest_Voronoi_volume_A3": 18.2, "largest_move_of_the_host_A": 0.89, "guest_Bader_charge_e": -1.12, "segregation_energy_eV": -1.21}}, {"form": "off its site, 1.8 Å from the plane, with one Cu site left empty 2.5 Å away", "such_places_per_nm2": 8.67, "r²SCAN": {"site_without_the_guest": {"neighbours": "8 Al at a mean 2.57 Å and 2 Cu at a mean 2.45 Å", "Voronoi_volume_A3": 12.4}, "guest_off_that_site_A": 2.51, "guest_to_neighbours_A": {"Al": [2.26, 2.36, 2.64, 2.78], "Cu": [2.97, 3.29, 3.49, 3.51, 3.54, 3.71]}, "guest_Voronoi_volume_A3": 18.0, "largest_move_of_the_host_A": 0.8, "segregation_energy_eV": -0.84}}], "lowest_form": {"segregation_energy_eV": {"r²SCAN": -1.21, "PBEsol": -1.01, "RPBE": -1.05}, "agreement": "The methods agree on the sign. In r²SCAN, PBEsol and RPBE the boundary binds the guest. They span 0.20 eV, or 17% of the largest."}, "cohesion": {"method": "The cell is parted at the weakest cut that was found for the clean boundary (others may be as weak) by 13 Å of vacuum, with a dipole correction, and relaxed. The change in the work of separation is the guest's energy on the faces less that in its lowest form at the boundary (Rice and Wang's measure), so a positive one strengthens it and a negative one embrittles it. This is ideal brittle parting, with no plasticity, and it matters only as far as the guest gathers there. r²SCAN relaxed 4 of the potential's forms on the faces.", "lab_check": "Too few measurements could be compared to pass or fail our changes to cohesion in conducting compounds. r²SCAN had the right sign for 0 of 2 guests that mechanical tests find to strengthen NiAl's boundaries, or for 2 of 2 with the guest left where the cut finds it. No other compound was checked.", "with_the_guest_in_its_lowest_form_on_or_just_under_either_face": {"form": "1.7 Å beyond the outermost plane of a face that ends in Al and Cu, with one Cu site left empty 2.6 Å away", "r²SCAN": {"site_without_the_guest": {"neighbours": "6 Al at a mean 2.52 Å and 1 Cu at a mean 2.48 Å"}, "guest_off_that_site_A": 2.6, "guest_to_neighbours_A": {"Al": [2.14]}, "largest_move_of_the_host_A": 0.22, "guest_Bader_charge_e": -0.85, "change_in_work_function_eV": 0.27, "segregation_energy_eV": -4.06}, "change_in_work_of_separation_eV_per_guest": {"r²SCAN": -2.85, "PBEsol": -2.81, "RPBE": -2.73}, "at_this_coverage": {"r²SCAN": {"J_m2": -0.5, "percent_of_the_clean_work": -22.4}}, "agreement": "The methods agree on the sign. In r²SCAN, PBEsol and RPBE it lowers the work of separation of the boundary. They span 0.12 eV, or 4% of the largest."}, "with_the_guest_left_where_that_cut_finds_it": {"form": "1.3 Å beyond the outermost plane of a face that ends in Al and Cu, with one Cu site left empty 2.3 Å away", "r²SCAN": {"site_without_the_guest": {"neighbours": "6 Al at a mean 2.52 Å and 1 Cu at a mean 2.48 Å"}, "guest_off_that_site_A": 2.26, "guest_to_neighbours_A": {"Al": [2.31, 2.45]}, "largest_move_of_the_host_A": 0.31, "guest_Bader_charge_e": -0.92, "change_in_work_function_eV": -0.05, "segregation_energy_eV": -3.79}, "change_in_work_of_separation_eV_per_guest": {"r²SCAN": -2.57, "PBEsol": -2.67, "RPBE": -2.48}, "at_this_coverage": {"r²SCAN": {"J_m2": -0.45, "percent_of_the_clean_work": -20.2}}, "agreement": "The methods agree on the sign. In r²SCAN, PBEsol and RPBE it lowers the work of this parting, which isn't the easiest. They span 0.19 eV, or 7% of the largest."}}, "structure": {"about": "The lowest form at the boundary, relaxed in r²SCAN, in Å, from the guest outwards. The boundary is normal to z.", "cell": [[9.002, -3.842, 0.0], [6.001, 7.685, 0.0], [0.0, 0.0, 26.559]], "atoms": "Cl 0.00 0.00 0.00; Al -1.69 -1.43 0.01; Al 1.43 0.83 1.79; Al 1.44 0.84 -1.79; Al -1.37 2.42 -0.01; Cu 0.10 -3.20 0.00; Cu 3.15 0.66 0.01; Al 2.49 -2.18 0.00; Al -1.91 1.36 -2.47; Al -1.94 1.36 2.45; Cu 0.11 2.93 -1.94; Cu 0.10 2.93 1.94; Al 2.05 2.94 0.01; Al 1.08 -2.46 2.38; Al 1.09 -2.47 -2.38; Cu -2.92 -0.97 -2.00; Cu -2.93 -0.96 2.01; Al -0.85 -1.01 3.52; Al -0.84 -1.01 -3.53; Cu 3.15 -0.93 1.98; Cu 3.17 -0.92 -1.96; Cu 0.13 1.35 3.84; Cu 0.15 1.34 -3.84; Al -1.95 -3.41 -1.71; Al -1.96 -3.42 1.72; Cu 0.13 4.54 0.00; Al -4.41 -1.17 0.00; Al 2.17 -0.17 4.26; Al 2.19 -0.18 -4.26; Al -4.50 0.88 -1.78; Al 4.10 1.37 2.42; Al 4.11 1.38 -2.43; Al -4.58 0.82 1.82; Al 2.16 2.87 3.57; Al 2.17 2.87 -3.57; Al 5.05 -0.83 0.06; Al -1.88 4.48 1.70; Al -1.84 4.51 -1.70; Cu 0.17 -4.76 -1.99; Cu 0.16 -4.77 2.01; Al 1.85 -4.90 0.04; Cu -2.88 -2.51 -3.87; Cu -2.89 -2.51 3.88; Al 5.05 2.14 0.00; Cu 3.15 -2.50 -3.86; Cu 3.13 -2.49 3.88; Al -0.83 3.69 -4.21; Al -0.84 3.69 4.21; Cu 0.12 -0.16 5.73; Al -3.83 -0.19 -4.27; Cu 0.13 -0.17 -5.74; Al -3.83 -0.18 4.28; Al -0.82 -3.98 -4.24; Al -0.83 -3.98 4.24; Al -1.90 1.33 -5.40; Al -1.91 1.34 5.39; Al -4.95 -2.50 -2.39; Al -4.96 -2.49 2.39; Al 1.10 -2.51 -5.40; Al 1.09 -2.50 5.41; Al 5.17 -0.97 3.58; Al 2.16 -4.82 3.56; Al 5.18 -0.96 -3.59; Al 2.17 -4.82 -3.56; Al 1.08 2.17 -6.08; Al 1.07 2.17 6.08; Al -1.91 -1.67 -6.08; Al -1.91 -1.67 6.08; Al 4.09 1.34 5.43; Al 4.10 1.34 -5.42; Cu 6.12 1.36 3.89; Cu 6.13 1.36 -3.88; Cu -2.87 3.68 -5.76; Cu -2.87 3.68 5.76; Cu 3.12 3.67 5.75; Cu 3.13 3.67 -5.75; Al 4.09 -1.67 -6.09; Al 4.09 -1.67 6.09; Al 2.16 -0.17 7.27; Al 2.17 -0.17 -7.27; Al -4.93 -2.53 -5.42; Al -4.93 -2.53 5.42; Cu 0.13 -1.68 -7.61; Cu 0.13 -1.67 7.61; Al -0.84 0.67 7.93; Al -0.83 0.67 -7.93; Al -0.82 3.67 -7.27; Al -0.83 3.67 7.27; Al -3.83 -0.18 -7.27; Al -3.83 -0.18 7.27; Cu -5.87 -0.17 -5.75; Cu -5.88 -0.17 5.76; Al 1.09 -5.51 -6.09; Al 1.09 -5.51 6.09; Al -0.84 -4.01 7.27; Al -0.83 -4.02 -7.27; Cu -2.87 2.16 -7.60; Cu -2.87 2.17 7.61; Cu 3.12 2.17 -7.61; Cu 3.12 2.17 7.62; Al 2.17 -3.17 -7.94; Al 2.16 -3.17 7.95; Al -3.84 -3.17 -7.95; Al -3.84 -3.17 7.95; Al 1.08 2.17 9.12; Al 1.08 2.17 -9.12; Al -1.92 -1.67 9.12; Al -1.92 -1.68 -9.12; Al 5.16 0.67 7.95; Al 5.17 0.67 -7.95; Cu -5.88 -1.68 -7.62; Cu -5.88 -1.67 7.62; Al 1.09 -0.83 -9.79; Al 1.08 -0.83 9.80; Cu -2.88 0.67 -9.48; Cu -2.88 0.67 9.48; Cu 0.12 -3.17 9.48; Cu 0.12 -3.17 -9.49; Cu 3.12 0.67 9.48; Cu 3.12 0.67 -9.48; Al 4.08 -1.68 -9.12; Al 4.08 -1.68 9.12; Al -1.92 3.01 -9.80; Al -1.92 3.01 9.80; Cu 0.11 4.51 9.49; Cu 0.12 4.51 -9.49; Al 1.07 -5.52 9.12; Al 1.07 -5.52 -9.12; Al -0.78 0.67 -10.92; Al -0.78 0.67 10.92; Al -4.92 -0.84 -9.80; Al -4.92 -0.83 9.80; Al 4.08 3.00 -9.80; Al 4.08 3.01 9.80; Al 2.22 -3.17 10.92; Al 2.22 -3.17 -10.92; Cu 0.09 2.98 11.32; Cu 0.09 2.98 -11.33; Cu -2.91 -0.86 11.32; Cu -2.91 -0.86 -11.33; Cu 3.09 -0.87 11.32; Cu 3.09 -0.87 -11.33; Al -0.81 -2.31 11.71; Al -0.81 -2.31 -11.71; Al -3.78 -3.17 -10.92; Al -3.78 -3.17 10.93; Al 2.19 1.53 11.71; Al 2.19 1.53 -11.71; Al 5.22 0.67 10.92; Al 5.22 0.67 -10.92; Cu 0.09 -4.71 11.32; Cu 0.09 -4.71 -11.33; Al -3.81 1.53 11.71; Al -3.81 1.53 -11.71; Al -0.81 5.37 11.71; Al -0.81 5.37 -11.71; Cu 0.16 1.44 13.28; Al 1.20 -0.82 13.28; Al -1.87 0.05 13.28; Al -1.80 3.02 13.28; Cu -2.84 -2.41 13.28; Al 1.13 -3.79 13.28; Cu 3.16 -2.41 13.28; Al 1.13 3.89 13.28; Al 4.13 0.05 13.28; Al -4.80 -0.82 13.28; Al 4.20 3.02 13.28; Cu 6.16 1.44 13.28"}, "notes_on_the_results": {"doubts": ["A form that counts at the boundary moves three or more of the host's atoms by over 0.6 Å in this narrow cell, so its energy may depend on the coverage. "]}, "run_times": ["relaxations with the learned potential PET-MAD, which propose the guest's sites, 3 runs (96 to 168 atoms): 146 to 375 s each on 16 vCPUs (AMD EPYC).", "r²SCAN relaxation, 18 runs (96 to 168 atoms): 61 to 664 s each on 8 vCPUs (AMD EPYC, Intel Xeon).", "r²SCAN single point, with a search for lower electronic states, in the DFT code, 2 runs (96 atoms): 344 to 375 s each on 8 vCPUs (AMD EPYC).", "PBEsol stresses of the perfect crystal, for its lattice, in the DFT code (6 atoms): 51 s on 16 vCPUs (AMD EPYC).", "PBEsol single point, with a search for lower electronic states, in the DFT code, 2 runs (96 atoms): 145 to 161 s each on 8 vCPUs (AMD EPYC).", "RPBE stresses of the perfect crystal, for its lattice, in the DFT code (6 atoms): 49 s on 16 vCPUs (AMD EPYC).", "RPBE single point, with a search for lower electronic states, in the DFT code, 2 runs (96 atoms): 150 to 208 s each on 8 vCPUs (AMD EPYC).", "r²SCAN single point, with a search for lower electronic states, in the DFT code, 4 runs (168 atoms): 26 to 45 s each on one H200.", "r²SCAN single point, with a search for lower electronic states, in the DFT code, 2 runs (168 atoms): 31 to 44 s each on one H100.", "PBEsol single point, with a search for lower electronic states, in the DFT code, 4 runs (168 atoms): 18 to 25 s each on one H200.", "PBEsol single point, with a search for lower electronic states, in the DFT code (168 atoms): 21 s on one H100.", "RPBE single point, with a search for lower electronic states, in the DFT code, 3 runs (168 atoms): 17 to 29 s each on one H200.", "RPBE single point, with a search for lower electronic states, in the DFT code, 2 runs (168 atoms): 20 to 28 s each on one H100.", "r²SCAN single point, with a search for lower electronic states, in the DFT code (168 atoms): 819 s on 16 vCPUs (AMD EPYC)."]}